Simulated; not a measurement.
{"formula": "Cu2CrS4", "space_group": "P-42m", "property": "spin–orbit splittings at the band edges", "method": {"name": "r²SCAN with spin–orbit coupling", "program": "dft", "known_error": "In our tests on 11 semiconductors with no atom heavier than tellurium, r²SCAN's split-off energies were typically 5% under the measured ones (in Carrier and Wei, arXiv:cond-mat/0403409), while its gaps are usually too narrow, and its spin splittings have had only one test against measurement (Sakano et al., arXiv:1205.3005)."}, "notes": ["The bands, and so the gap, were made self-consistent with spin–orbit coupling, with no atom moved.", "The remaining notes are on the crystal's structure and ground state.", "r²SCAN+rVV10 puts Cu's and Ag's filled d levels too high, so such a compound's gap is typically 0.6 to 1.1 eV too narrow, and can close."], "values": {"r²SCAN_gap_without_the_coupling_eV": 0.38, "r²SCAN_gap_with_the_coupling_eV": 0.38, "valence_top_at": "M", "conduction_bottom_at": "Γ", "valence_spin_splitting_meV": 0, "valence_spin_splitting_coefficient_α_eV_Å": "under 0.05", "conduction_spin_splitting_meV": 0, "conduction_spin_splitting_coefficient_α_eV_Å": "under 0.05"}, "structure": {"cell": {"a": 5.207, "c": 5.124}, "sites": [["Cu", "2e", 0.5, 0, 0], ["Cr", "1a", 0, 0, 0], ["S", "4n", 0.2301, 0.2301, 0.2503]], "relaxed_in": "r²SCAN+rVV10", "starting_structure": "a calculated one, made by putting other elements into a structure from the Materials Project or the Crystallography Open Database and relaxing it with the learned potential PET-OMat"}, "ground_state": {"method": "r²SCAN+rVV10", "program": "dft", "energy_above_hull_meV_per_atom": 153, "magnetic_order": "none"}, "notes_on_the_results": {"notes": ["Without the coupling, neither edge is a threefold level that lies clear of the other bands, so no split-off energy is given.", "Spins at the valence edge: the band's two branches lie within 1 meV of each other. Near M they have no splitting that is linear in k, or one with a coefficient under 0.05 eV Å. The fit gives about 0.026, which is too small to be resolved here.", "Spins at the conduction edge: the band's two branches lie within 1 meV of each other. Near Γ they have no splitting that is linear in k, or one with a coefficient under 0.05 eV Å. The fit gives about 0.009, which is too small to be resolved here.", "The remaining notes are on the crystal's structure and ground state.", "Another structure of this formula, one built by analogy with a form of Cu₂WS₄, in space group I-42m, lies 7 meV per atom below the crystal."]}, "run_times": {"this_property": ["r²SCAN single point, 2 runs (7 atoms): 6 s (72 k-points) and 13 s (250 k-points) on 4 vCPUs (Intel Xeon 6975P-C).", "r²SCAN single point with band energies, 2 runs (7 atoms, 150 k-points): 7 s (bands at 6 k-points) and 20 s (bands at 107 k-points) on 4 vCPUs (Intel Xeon 6975P-C).", "r²SCAN+SOC single point with band energies (7 atoms, 108 k-points, with a search for the band edges over many further k-points): 14 s on 16 vCPUs (AMD EPYC).", "Together these used 6.8 vCPU-minutes."]}}